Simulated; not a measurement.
{"formula": "Mg8Pt2Sn", "space_group": "C2/m", "property": "orbital make-up of the electronic states", "method": {"name": "r²SCAN, with Löwdin's projections of the states", "program": "our DFT code", "known_error": "In our tests on 61 crystals, our DFT code and VASP agreed within 0.05 eV on a centre and 1 point on a share nine times in ten, but another choice of orbitals often changes a share by 10 to 60% of itself, and typically moves a centre by 0.1 eV, or by 0.3 for an early metal's d and 0.7 for a metal's p."}, "notes": ["Our DFT code projects the states on free atoms' orbitals, made orthogonal by Löwdin's method, and our own script averages over energy, so counts and shares are approximate.", "A shell's centre is the mean energy of the middle 80% of its filled states, over all its element's atoms, and its marks are the means around their 10% and 90% points. Its count includes its share of the bonds, so a formally empty shell has one too.", "Energies are from the Fermi level, and states are counted down to −12 eV, or −17 for Sn 5s and Sn 5p. A shell may have gaps between its marks, so its centre is a mean and needn't be a level. Weight in a distant band can pull a mark far out, and the centre too.", "Densities of states are of both spins, and are converged to about 5%, except beside narrow peaks and in dips. Those at the Fermi level are averaged over about 0.1 eV, so beside a steep edge they take in its tail.", "These states are calculated without spin–orbit coupling, which would split Pt 5d and Sn 5p."], "caution": "Some of these results are doubtful; see the notes after them.", "values": {"filled_shells": {"Pt 5d": {"electrons_per_atom": 9.5, "centre_eV": -3.47, "lower_mark_eV": -4.2, "upper_mark_eV": -2.6}, "Sn 5s": {"electrons_per_atom": 1.8, "centre_eV": -7.58, "lower_mark_eV": -8.9, "upper_mark_eV": -3.2}, "Sn 5p": {"electrons_per_atom": 4.4, "centre_eV": -2.6, "lower_mark_eV": -4.9, "upper_mark_eV": -0.7}}, "states_at_the_fermi_level_per_eV_per_atom": 0.32, "mean_states_per_eV_per_atom_in_ranges_from_the_fermi_level": {"−1.5 to 0 eV": 0.33, "−0.3 to 0 eV": 0.32, "0 to 0.3 eV": 0.31, "0 to 1.5 eV": 0.3}, "shares_at_the_fermi_level_percent": {"Sn 5p": 13, "Pt 5d": 6, "Sn 5s": 1, "the rest": 79}, "states_at_the_fermi_level_per_eV_per_atom_of_its_element": {"Pt 5d": 0.11, "Sn 5s": 0.037, "Sn 5p": 0.47}}, "structure": {"cell": {"a": 15.835, "b": 4.451, "c": 6.821, "beta": 113.65}, "sites": [["Mg", "4i", 0.1065, 0, 0.4662], ["Mg", "4i", 0.1785, 0, 0.9397], ["Mg", "4i", 0.3062, 0, 0.7074], ["Mg", "4i", 0.4728, 0, 0.2554], ["Pt", "4i", 0.3204, 0, 0.3246], ["Sn", "2a", 0, 0, 0]], "relaxed_in": "r²SCAN", "starting_structure": "a calculated one from the Alexandria database"}, "ground_state": {"method": "r²SCAN", "program": "our DFT code", "energy_above_hull_meV_per_atom": 40, "magnetic_order": "none"}, "notes_on_the_results": {"notes": ["Within 1.5 eV of the Fermi level the density of states, per eV and atom and averaged over about 0.1 eV, is highest (0.37) at −0.75 eV. Within 1.5 eV of the Fermi level it is lowest (0.28) at +1.00 eV.", "The rest of the states lies in shells that aren't named, such as most elements' outer s, or in no orbital, as between the atoms. At the Fermi level it is so large that the named shells are a poor description. Most metals' empty p shells aren't projected on, so their neighbours' counts and shares take in part of that weight."]}, "run_times": {"this_property": ["Our DFT code, r²SCAN single point with density of states (11 atoms, 384 k-points, 2,816-point k-mesh for the density of states): 54 s on 16 vCPUs (AMD EPYC)."]}}